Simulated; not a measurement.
{"formula": "Ge3Ir2S3", "space_group": "R-3", "property": "point defect", "of": {"defect": "Ir vacancy", "site": ["Ir", "18f", 0.0004, 0.4987, 0.7528]}, "method": {"name": "r²SCAN supercell at one k-point, searched from several starting structures in PBEsol, corrected for its size, and set against HSE06's band edges", "program": "VASP 6.6.1, with our DFT code for the band edges and the permittivity, and pydefect 0.10.1 for the correction"}, "notes": ["Two or more of the vacancy's holes can bond the anions around it in many ways, and the search began from few of those. In our tests on cations' vacancies a wider one lowered some states by over 1 eV, and changed the stable charges of 25 of 38, mostly by adding a positive one low in the gap. So at the charges that hold that many holes the energy may be too high, and a stable charge or a level may be missing or wrong.", "The remaining notes are on the crystal's structure and ground state.", "The gap in r²SCAN is typically 20 to 30% too narrow, by our tests."], "caution": "Some of these results are doubtful; see the notes after them.", "values": {"host_band_gap_eV": 1.59, "stable_charges": [0, -1, -2, -3], "further_charges_may_be_stable": true, "transition_levels": [{"charges": "0/-1", "above_valence_band_eV": 0.27, "below_conduction_band_eV": 1.33}, {"charges": "-1/-2", "above_valence_band_eV": 0.85, "below_conduction_band_eV": 0.74}, {"charges": "-2/-3", "above_valence_band_eV": 0.94, "below_conduction_band_eV": 0.65}], "formation_energy_with_fermi_level_at_valence_band_top_eV": {"0": 2.61, "-1": 2.88, "-2": 3.73, "-3": 4.67}, "formation_energy_with_fermi_level_in_mid_gap_eV": 2.08, "growth_for_these_energies": {"favours_the_defect": "most", "chemical_potentials_from_elements_at_0_K_eV": {"Ir": -1.46}, "in_equilibrium_with": ["elemental Ge", "solid GeS₂ from the Materials Project"]}, "opposite_growth": {"chemical_potentials_from_elements_at_0_K_eV": {"Ir": -0.21}, "in_equilibrium_with": ["solid GeIrS from Alexandria"], "adds_to_formation_energy_eV": 1.25}, "unpaired_electrons": {"0": 1, "-1": 0, "-2": 1, "-3": 0}, "capture_of_a_carrier": {"charge_before": -2, "captures": "hole", "zero_phonon_line_eV": 0.85, "relaxation_energy_eV": 0.2, "mean_phonon_energy_meV": 21, "huang_rhys_factor": 9.5, "classical_barrier_to_nonradiative_capture_eV": 0.52, "emission_peak_if_radiative_eV": 0.65, "emission_width_at_300_K_eV": 0.25}}, "structure": {"cell": {"a": 11.768, "c": 14.482}, "sites": [["Ge", "18f", 0.0168, 0.1781, 0.3399], ["Ge", "18f", 0.0588, 0.6, 0.6027], ["Ir", "6c", 0, 0, 0.2482], ["Ir", "18f", 0.0004, 0.4987, 0.7528], ["S", "18f", 0.0251, 0.1881, 0.8348], ["S", "18f", 0.0508, 0.596, 0.0958]], "relaxed_in": "r²SCAN", "starting_structure": "a calculated one from the Open Quantum Materials Database"}, "ground_state": {"method": "r²SCAN", "program": "our DFT code", "energy_above_hull_meV_per_atom": 0, "magnetic_order": "none"}, "notes_on_the_results": {"notes": ["Charges from +3 to −3 were calculated, in a supercell of 64 atoms whose images lie 11.8 Å apart. There, at one mean-value k-point, away from Γ, VASP relaxed 22 defect structures with PBEsol, and then, with r²SCAN, the best at each charge that the defect held. A relaxation stops, often at its first step in the second functional, once it is predicted to gain under 4 meV more in the first or 8 meV in the second, and that gain is counted. One that runs out of steps may have up to 50 meV left. The size correction (after Kumagai and Oba) uses a static permittivity of 16.6 to 17.0 by axis. Of two sites it is on the one that is lowest at a charge of +1, by 0.36 eV in PBEsol. Its other charges were started only there, and on another site its levels may differ.", "Aligned by the mean electrostatic potential, HSE06's valence-band top lies 0.20 eV below r²SCAN's, and its conduction-band bottom 0.20 eV above r²SCAN's, whose gap is 1.19 eV with the supercell's settings. These values leave out spin–orbit coupling, which hardly changes the ground state's gap. Unless it is said below, a deep level stays put while those edges move, so its depth changes by that edge's shift.", "No positive state was found to be stable in the gap (though +1 misses by under 0.01 eV).", "At a charge of 0, with one unpaired electron and 43% of the atoms' spin on two Ge and one Ir, its 3 nearest Ge (at first 2.38 to 2.41 Å away) move about 0.05 Å inwards, and its 3 nearest S (at first 2.40 to 2.44 Å away) move about 0.05 Å outwards. At a charge of −1, its 3 nearest Ge (at first 2.38 to 2.41 Å away) move by up to 0.2 Å inwards, and its 3 nearest S (at first 2.40 to 2.44 Å away) move about 0.05 Å outwards. At a charge of −2, with one unpaired electron and 60% of the atoms' spin on two Ge, two Ir and one S, its 3 nearest Ge (at first 2.38 to 2.41 Å away) move about 0.15 Å inwards, and its 3 nearest S (at first 2.40 to 2.44 Å away) move about 0.05 Å outwards. At a charge of −3, its 3 nearest Ge (at first 2.38 to 2.41 Å away) move by 0.1 to 0.4 Å inwards, and its 3 nearest S (at first 2.40 to 2.44 Å away) move about 0.05 Å outwards, and two Ge have formed a bond of 2.84 Å.", "At a charge of −2 the defect can capture a hole from the valence-band top, which frees 0.85 eV. The atoms then move, by 2.2 amu^½ Å in mass-weighted distance, and give 0.20 eV to phonons, so the emission peaks at 0.65 eV. Of that relaxation, 0.03 eV is the correction for the cell's size, mostly for the ions' polarisation beyond it. The motion and its forces are only those within the cell. By the forces that set off that motion, the phonons' mean energy is 21 meV, and so the Huang–Rhys factor is 9.5. That makes the band 0.15 eV wide at half its height in the cold, and 0.25 eV at 300 K. The two states' parabolas cross 0.52 eV up, which is the classical barrier to capture without light. Any error in HSE06's gap passes into these energies. Stiff modes rule the phonons' mean energy, so the Huang–Rhys factor is a lower bound. In our tests in GaN, this method's emission peaks were 0.15 to 0.9 eV too low.", "These numbers aren't settled, and are only for information. With the Fermi level at the valence-band top, the formation energy came out at 2.62 eV at a charge of +1.", "With the Fermi level less than 0.03 eV below the conduction-band bottom its energy is below zero, so it would form until it had pushed the Fermi level back.", "The charge −2 is stable by only 0.05 eV, which is within this method's error, so it may not be stable at all."], "on_the_method": {"known_error": "This sort of defect wasn't checked systematically, but donors' levels deeper than 0.1 eV were 0.4 eV from measured ones on average, and anion vacancies' 0.6 eV; formation energies were 0.5 eV off for Schottky and Frenkel pairs, nearly all in halides, and a like calculation of neutral oxygen vacancies was 0.8 eV off."}}, "run_times": {"this_property": ["Our DFT code, HSE06 single point with band energies (32 atoms, 32 k-points, bands at 1 k-point): 3.4 min on 32 vCPUs (AMD EPYC).", "Our DFT code, r²SCAN single point with band energies (32 atoms, 32 k-points, bands at 4 k-points): 11 s on 16 vCPUs (AMD EPYC).", "Our DFT code, r²SCAN DFPT Γ-point phonons, permittivity and Born charges with their ground state (32 atoms, 54 k-points, further k-points of its own for the field's response): 12 s on one H100 GPU.", "pydefect, finite-size charge corrections, 26 runs: 1 to 4 s each on 4 vCPUs (AMD EPYC), summing to 64 s.", "Its runs, timed or not, include those on the perfect crystal, and any on an element, but not those behind its hull of competing phases."]}}